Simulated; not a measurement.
{"formula": "Ca3CuAl3", "space_group": "C2/m", "property": "optical response and colour of a metal", "method": {"name": "r²SCAN", "program": "dft", "known_error": "In our tests on 21 metals, its reflectance near 633 nm missed the measured one by 4 percentage points in the median, but by 19 to 28 in copper, TiN and AuAl₂, and in an earlier test by 38 in VN."}, "notes": ["The spectrum is that of independent particles, without local fields or spin–orbit coupling. The free electrons' damping isn't calculated, but taken as 0.1 eV. The transitions between bands are smeared by 0.1 eV, and their lifetimes, which would smooth peaks and dips, are left out.", "A reflectance is a flat surface's at normal incidence, and the colour is that of its mirror reflection in daylight. They and ε are means over polarisations. The film is free-standing and has that mean ε, and the sunlight is AM1.5G. The sphere is far smaller than the wavelength, and a value for a range is a mean over photon energy.", "The lowest plasmon is taken as the first energy at which ε₁ rises through zero with an ε₂ under 2, or under 5 if that zero is sharp. The strongest peak of energy loss can lie far higher. Over 8 eV ε₁ often grazes zero, so the plasmon can be many eV wide, and another zero could have counted. Its energy hasn't been tested against measurement."], "values": {"unscreened_plasma_energy_of_free_electrons_eV": 3.7, "least_unscreened_plasma_energy_over_polarisations_eV": 2.41, "polarisation_of_plasmon_and_onset": "in the direction in which the crystal conducts best", "lowest_plasmon_eV": 11.82, "interband_onset_eV": null, "reflectance_percent": {"450 nm": 56, "550 nm": 63, "633 nm": 64, "650 nm": 65}, "permittivity_at_633_nm": {"ε1": -8.5, "ε2": 13}, "interband_ε2": {"0.5 eV": 55, "0.75 eV": 35, "1 eV": 25, "1.25 eV": 20, "1.5 eV": 21, "2 eV": 13, "3 eV": 5.6, "5 eV": 4.5}, "plasmonic_quality_−ε1/ε2_at_633_nm": 0.64, "colour_CIELAB": {"L*": 83, "a*": 0, "b*": 6, "C*": 6}, "sunlight_absorbed_by_an_opaque_piece_percent": 35, "daylight_through_a_10_nm_film_percent": 36, "width_of_hyperbolic_range_eV": 0.0, "absorption_of_a_small_sphere_in_water_um2_per_um3": {"400 to 700 nm": 30, "700 to 1350 nm": 5.0}, "mean_interband_ε2_from_800_to_2500_nm": 29}, "structure": {"cell": {"a": 11.524, "b": 4.061, "c": 15.473, "beta": 107.53}, "sites": [["Ca", "4i", 0.0077, 0, 0.3874], ["Ca", "4i", 0.1195, 0, 0.9213], ["Ca", "4i", 0.2447, 0, 0.2373], ["Cu", "4i", 0.2894, 0, 0.6216], ["Al", "4i", 0.3065, 0, 0.4627], ["Al", "4i", 0.4044, 0, 0.9218], ["Al", "4i", 0.4666, 0, 0.7662]], "relaxed_in": "r²SCAN", "starting_structure": "a calculated one from the Alexandria database"}, "ground_state": {"method": "r²SCAN", "program": "dft", "energy_above_hull_meV_per_atom": 52, "magnetic_order": "none"}, "notes_on_the_results": {"notes": ["The free electrons' plasma energy is 3.70 eV (5.1 along b, 3.0 at 30° from c and 2.4 at 12° from a). The plasmon is given for light polarised in the direction in which the crystal conducts best. With the transitions between bands, the lowest plasmon lies at 11.82 eV, where that polarisation's ε₁ rises through zero and ε₂, with the free electrons' part, is 0.27.", "For light polarised in the direction in which the crystal conducts best, the ε₂ of the transitions between bands is already over 1 at 0.3 eV, the lowest energy that is looked at, so no onset is given. A clear window, in which it stays under 1 just above the plasmon, is looked for only where the plasmon lies under 5 eV.", "At 633 nm, depending on the polarisation, the reflectance runs from 59 to 68%, a contrast of 9 points.", "The absorption of a small sphere of it in water has no strong, clear peak between 0.5 and 5 eV, but rises to 99 μm² per μm³ by 5 eV. The sphere's plasmon needs ε₁ near −3.5 and a small ε₂.", "From 0.59 eV to 1.53 eV, ε₁ is negative for one polarisation and positive for another, and that is the widest of several such stretches. But to count as hyperbolic it has to be larger in size than ε₂ in both, and no such range is 0.05 eV wide. Within that stretch it comes nearest at 1.08 eV, where ε is −37 + 18i along b and 9.5 + 25i at 31° from a."]}, "run_times": {"this_property": ["r²SCAN single point with independent-particle optics (14 atoms, 216 k-points, 108-point k-mesh for the optics, 188 bands, k·p interpolation between the k-points): 50 s on 16 vCPUs (AMD EPYC)."]}}